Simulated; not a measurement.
{"formula": "Li2(N2H4)(BH4)2", "space_group": "P2_12_12_1", "property": "effective masses", "method": {"name": "r²SCAN+rVV10 without spin–orbit coupling or phonons, as the bare bands' conductivity masses, averaged over each edge's carriers at 300 K", "program": "The DFT code and BoltzTraP2 26.3.1", "known_error": "We have no test on bands as narrow as its holes', whose masses depend strongly on the functional, and whose real carriers often hop as small polarons, while in our tests the electrons' masses of 12 semiconductors were 8% off HSE06's."}, "notes": ["The layers lie in the ab plane.", "A carrier's mass is the harmonic mean over directions.", "The distance to the next band is the least at one k-point, among the states within 0.1 eV of the edge.", "Coordinates of k are in the reciprocal axes of the conventional cell.", "The remaining notes are on the crystal's structure and ground state.", "The gap in r²SCAN+rVV10 is typically 20 to 30% too narrow, by our tests."], "caution": "The crystal's structure or ground state is in some doubt; see the notes after the results.", "structure": {"cell": {"a": 6.72, "b": 7.398, "c": 11.429}, "sites": [["Li", "4a", 0.2505, 0.0928, 0.2324], ["Li", "4a", 0.2384, 0.5822, 0.2572], ["B", "4a", -0.005, 0.9394, 0.8905], ["B", "4a", 0.0038, 0.8449, 0.2798], ["N", "4a", 0.0854, 0.963, 0.584], ["N", "4a", 0.1154, 0.392, 0.9125], ["H", "4a", -0.0073, 0.0445, 0.8072], ["H", "4a", 0.0068, 0.9869, 0.3345], ["H", "4a", 0.0241, 0.0216, 0.9808], ["H", "4a", -0.0006, 0.7211, 0.3502], ["H", "4a", 0.0718, 0.0998, 0.592], ["H", "4a", 0.1009, 0.2561, 0.9244], ["H", "4a", 0.1657, 0.3624, 0.6013], ["H", "4a", 0.1405, 0.3388, 0.285], ["H", "4a", 0.1442, 0.9441, 0.5027], ["H", "4a", 0.1502, 0.8339, 0.2172], ["H", "4a", 0.1253, 0.8253, 0.878], ["H", "4a", 0.195, 0.4396, 0.9821]], "relaxed_in": "r²SCAN+rVV10", "starting_structure": "a measured one from the Crystallography Open Database"}, "values": {"electron_mass_mₑ": 2.0, "electron_masses_by_direction_mₑ": {"along b": 1.5, "along a": 1.7, "along c": 4.9}, "electron_mass_within_layers_mₑ": 1.6, "electron_density_of_states_mass_mₑ": 3.5, "effective_density_of_conduction_states_at_300_K_per_cm3": 1.6e+20, "conduction_bottom_at": "near k = (0, 0, 0.33)", "distance_to_the_next_conduction_band_eV": 0.0, "hole_mass_mₑ": 16, "hole_masses_by_direction_mₑ": {"along a": 10, "along c": 16, "along b": 31}, "hole_mass_within_layers_mₑ": 15, "hole_density_of_states_mass_mₑ": 16, "effective_density_of_valence_states_at_300_K_per_cm3": 1.6e+21, "valence_top_at": "near k = (0.33, 0, 0)", "distance_to_the_next_valence_band_eV": 0.0}, "ground_state": {"method": "r²SCAN+rVV10", "program": "dft", "energy_above_hull_meV_per_atom": 121, "magnetic_order": "none"}, "notes_on_the_results": {"notes": ["The remaining notes are on the crystal's structure and ground state.", "The crystal's relaxation moved far from the starting structure.", "Its volume ends 10% smaller than in the measured structure from which it began. The calculation leaves out thermal and zero-point expansion."]}, "run_times": {"this_property": ["r²SCAN+rVV10 single point with band energies, 7 runs (72 atoms, 18 k-points): from 11 s (bands at 7 k-points) to 91 s (bands at 320 k-points) on 16 vCPUs (AMD EPYC), summing to 5.9 min.", "BoltzTraP2, band interpolation and Boltzmann transport (72 atoms, 10 bands, 398 irreducible k-points): 14 s on 4 vCPUs (AMD EPYC).", "Together these used 96 vCPU-minutes."]}}